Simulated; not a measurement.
{"formula": "NbGaAl2", "space_group": "I-4m2", "property": "relaxed structure and formation energy", "method": {"name": "r²SCAN", "program": "dft", "known_error": "On alloys and other crystals with few anions or none in our tests, it missed measured formation enthalpies by 0.05 eV per atom and volumes by 1.5% on average. Its competing phases and elements may have used one too. Put on one zero, their energies agreed within 0.13 meV per atom in nine of ten, but about one magnetic run in fifty ended in another state."}, "notes": ["A learned potential took the relaxation's first steps, and DFT finished it. No distortion of lower symmetry was looked for, except any that an order of spins or orbitals brings, so the crystal may be unstable against one.", "The hull is built from a list of measured and predicted phases of these elements, in the same method. Most of those were relaxed by a learned potential and then loosely by DFT, which in a few left the potential's cell as it was.", "In our tests the cohesive energies of 22 transition metals missed by 0.4 eV per atom on average, and a compound carries its elements' errors in proportion.", "A label such as Al1 counts that element's sites, in the structure's order.", "The formation energy is relative to bcc Nb, α-Ga and fcc Al."], "caution": "Some of these results are doubtful; see the notes after them.", "structure": {"cell": {"a": 3.81, "c": 8.599}, "sites": [["Nb", "2a", 0, 0, 0], ["Ga", "2c", 0, 0.5, 0.25], ["Al", "2b", 0, 0, 0.5], ["Al", "2d", 0, 0.5, 0.75]], "relaxed_in": "r²SCAN", "before_relaxation": {"source": "a calculated one, made by putting other elements into a structure from the Materials Project or the Crystallography Open Database and relaxing it with the learned potential PET-OMat", "space_group": "I-4m2", "cell": {"a": 3.844, "c": 8.64}, "sites": [["Nb", "2a", 0, 0, 0], ["Ga", "2c", 0, 0.5, 0.25], ["Al", "2b", 0, 0, 0.5], ["Al", "2d", 0, 0.5, 0.75]]}}, "values": {"formation_energy_eV_per_atom": -0.44, "energy_above_hull_meV_per_atom": 22, "cohesive_energy_eV_per_atom": 4.55, "band_gap_eV": 0.0, "states_at_fermi_level_per_eV_per_atom": 0.14, "unenhanced_sommerfeld_coefficient_mJ_per_K2_per_mol_of_atoms": 0.34, "density_g_per_cm3": 5.76, "volume_Å3_per_atom": 15.6, "magnetic_order": "none", "dimensions_of_bonding": 3, "is_polar": false, "nearest_neighbours_Å": {"Ga–Al": 2.69, "Nb–Al": 2.69}, "neighbours": {"Nb": "8 Al (4 at 2.69 and 4 at 2.87 Å) and 4 Ga at 2.87 Å [cuboctahedron]", "Ga": "8 Al (4 at 2.69 and 4 at 2.87 Å) and 4 Nb at 2.87 Å [cuboctahedron]", "Al1": "4 Nb at 2.69 Å, 4 Ga at 2.87 Å and 4 Al at 2.87 Å [cuboctahedron]", "Al2": "4 Ga at 2.69 Å, 4 Nb at 2.87 Å and 4 Al at 2.87 Å [cuboctahedron]"}, "shortest_distances_of_other_pairs_Å": {"Nb–Nb": 3.81, "Ga–Ga": 3.81}, "lowest_mixture_of_other_formulas": [{"formula": "NbAl3", "space_group": "I4/mmm", "share_of_atoms": 0.5, "formation_energy_eV_per_atom": -0.481, "structure_is_from": "the Materials Project"}, {"formula": "NbGa2Al", "space_group": "I-4m2", "share_of_atoms": 0.5, "formation_energy_eV_per_atom": -0.421, "structure_is_from": "Alexandria"}], "energy_above_that_mixture_meV_per_atom": 11}, "notes_on_the_results": {"notes": ["The states at the Fermi level are averaged over about 0.1 eV. Its bands overlap so little that this average may be what gives it most of them, so they and the Sommerfeld coefficient are only rough.", "The crystal lies 22 meV per atom above another structure of this formula, one from Alexandria in space group I4/mmm. That structure has a formation energy of −0.462 eV per atom and 15.8 Å³ per atom, and is listed with 4 atoms in its primitive cell. On its own mesh of k-points, that structure's gap is zero in r²SCAN.", "No moments survive from a start with parallel spins.", "It has no gap, as the valence and conduction bands overlap, by at least 0.14 eV.", "Its bands, in r²SCAN, touch or overlap only slightly, and that functional can close a real gap."]}, "run_times": {"relaxation_and_ground_state": ["r²SCAN single point, 3 runs (4 atoms): from 7 s (512 k-points, light settings) to 9 s (512 k-points, spin-polarised, light settings) on 4 vCPUs (AMD EPYC), summing to 24 s.", "r²SCAN relaxation (4 atoms, 600 k-points, 5 steps): 11 s on 4 vCPUs (AMD EPYC).", "r²SCAN relaxation (4 atoms, 3,888 k-points, 4 steps): 10 s on 16 vCPUs (AMD EPYC).", "r²SCAN single point with band energies, 3 runs (4 atoms, 800 k-points): from 8 s (bands at 11 k-points) to 12 s (bands at 301 k-points) on 4 vCPUs (AMD EPYC), summing to 30 s.", "r²SCAN single point with band energies (4 atoms, 800 k-points, bands at 970 k-points): 10 s on 16 vCPUs (AMD EPYC).", "Together these used 9.7 vCPU-minutes."]}}